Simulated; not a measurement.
{"step": "Ir(CH2CHCH)(CO)3* → Ir(CO)3* + CH2CHCH*", "face": "Ir(211)", "about": "Part of a network of reactions for the thermal atomic layer deposition of Ir on itself. The slab was cut from the crystal at rev-vdW-DF2's lattice (a = 3.859 Å), and is 8.5 Å thick, with its lowest 50% of atoms held. It has (111) terraces three atoms wide, between (100) steps. In rev-vdW-DF2's tests of this slab with Cl, CO and an adatom, a finer k-mesh than the energies' moved an energy of adsorption by up to 0.008 eV (0.4%), a wider cell (where the site was the same) by 0.009 eV (0.5%), and more held layers by 0.02 eV (1.2%), where the percentages are of those energies' mean size.", "method": "Plane-wave PAW DFT in our DFT code. rev-vdW-DF2 made the structures and vibrations, from starts that learned potentials proposed, and r²SCAN+rVV10, optB88-vdW and RPBE are single points on those structures. optB88-vdW is close kin to rev-vdW-DF2, so their agreement shows little, and RPBE has no dispersion, so it binds large fragments too weakly. A star marks what is adsorbed. Each fragment is alone in its cell on a clean face, where a film that grows is crowded and rough. Energies are electronic, with no zero-point energy unless they say so. The slab is Ir120, with its lowest 60 atoms held, in a cell of 1.82 nm² by 25 Å, with a dipole correction. Its k-mesh is 2×2 shifted for structures and 2×2 shifted for energies, which are extrapolated from a Gaussian smearing of 0.2 eV. Each energy had a search for lower electronic states. rev-vdW-DF2's also tested for a magnet, and the other methods have spin only where it found one. Wavenumbers are with the slab held still, so by the reduced mass the stretch of a bond to one of its atoms is too low, by up to about half where that atom is much the lighter. Reactants and products are each at their lowest found, and apart, from runs that aren't among those timed here. Atoms count as bonded within 1.22 times the sum of their covalent radii plus 0.1 Å, and hollows of different stacking aren't told apart.", "search": "The learned potential PET-MAD began 32 scans, and refined the lowest, which it also tried at 24 other places. Another learned potential climbed from 32 copies of the lowest tops. A second search began from a low pose of Ir(CH2CHCH)(CO)3* that DFT had relaxed. DFT tried 2 of the lowest paths, and a lower one may exist. Moves between sites and conformers are taken to be faster than the step. One calculator jumped between all these structures, which is the likely cause of any warning on its trajectory's energy.", "known_errors": ["Against 15 barriers of small molecules on Ru, Rh, Ir and NiAl, derived from measurements (three are those of functionals that match molecular beams, one of them RPBE), the mean absolute error was 0.41 eV (46% of the mean size) in rev-vdW-DF2, 0.50 (55%) in r²SCAN+rVV10, 0.35 (39%) in optB88-vdW and 0.16 (18%) in RPBE. On average rev-vdW-DF2 put the 7 from the gas 0.56 eV (77%) too low, the 5 splittings on the surface 0.29 eV (31%) too low and the 3 recombinations 0.28 eV (22%) too high. In rev-vdW-DF2, 29 differences between them of over 0.2 eV (0.87 on average) were 58% off, and 86% had the right sign. So rev-vdW-DF2 missed our pass mark (0.2 eV and 25%, with differences under 50% off and 85% right in sign). RPBE met it. Trends between faces are barely tested. No measured case had a halogen, a precursor or a large ligand, or was on Mo or a silicide.", "In all 26 whole reactions that were checked against tabulated enthalpies (of metal halides, carbonyls and RuO₄), all four methods put the way from the gaseous precursor to the film too far uphill, by a mean 1.6 to 1.9 eV a molecule (47% to 57% of the mean size). Their spread doesn't show this error, and how it's shared among the steps is unknown.", "A random 162 steps were searched again on PET-MAD alone, about three times as hard and from another seed. In rev-vdW-DF2 its top was over 0.1 eV lower (about 14% of a typical barrier) in 24, and that much higher in 11. Only 10 of the lower ones were converged saddles that lead to the products, and those were at most 0.5 eV lower.", "As a test of the program alone, VASP made r²SCAN+rVV10 single points on the same structures for 1099 steps of smaller fragments without spin. Its barriers differed from our DFT code's by a mean 0.004 eV (0.6% of their mean size), and by at most 0.03."], "outcome": "The top is a saddle that was converged on DFT's forces, with a negative curvature along its mode. DFT relaxations from its two sides gave the structures before and after it. Those could stop at 0.05 eV/Å, so either may be a shelf and no true minimum.", "top_above_the_reactants_eV": {"rev-vdW-DF2": 0.24, "r²SCAN+rVV10": 0.26, "optB88-vdW": 0.23, "RPBE": 0.22, "range": "0.04 eV, 17% of their mean size (0.03 eV without RPBE)"}, "reaction_energy_eV": {"rev-vdW-DF2": -1.57, "r²SCAN+rVV10": -1.66, "optB88-vdW": -1.46, "RPBE": -1.66, "range": "0.20 eV, 13% of their mean size (0.20 eV without RPBE)", "signs": "agree"}, "rates": {"about": "By transition-state theory, at kT/h over the highest in free energy of the top and the two sides, with no tunnelling, diffusion or count of equivalent paths. Where two fragments meet, a constant is per site, and is to be multiplied by both coverages. The adsorbate's atoms vibrate harmonically on a rigid slab, with imaginary modes and those under 50 cm⁻¹ raised to that, which understates the entropy of what is loosely bound.", "°C": [200, 300, 400], "forward": {"rev-vdW-DF2_zero_point_change_to_the_top_eV": -0.04, "rev-vdW-DF2_prefactor_over_the_top_at_300_°C_per_s": "3.7e+12", "log10_rate_constant_per_s": {"rev-vdW-DF2": [10.4, 10.8, 11.1], "r²SCAN+rVV10": [10.1, 10.6, 10.9], "optB88-vdW": [10.5, 10.9, 11.1], "RPBE": [10.6, 11.0, 11.2], "range": [0.5, 0.4, 0.3], "range_without_RPBE": [0.4, 0.3, 0.2]}}, "backward": {"rev-vdW-DF2_zero_point_change_to_the_top_eV": 0.0, "rev-vdW-DF2_prefactor_over_the_top_at_300_°C_per_s": "3.0e+12", "log10_rate_constant_per_s": {"rev-vdW-DF2": [-6.8, -3.5, -1.1], "r²SCAN+rVV10": [-8.0, -4.4, -1.9], "optB88-vdW": [-5.5, -2.4, -0.2], "RPBE": [-7.6, -4.1, -1.6], "range": [2.5, 2.0, 1.7], "range_without_RPBE": [2.5, 2.0, 1.7]}}}, "in_rev-vdW-DF2": {"apart": {"Ir(CH2CHCH)(CO)3*": "Ir to 3 Ir; C to 1 Ir (×5)", "Ir(CO)3*": "Ir to 5 Ir; C to 1 Ir (×2)", "CH2CHCH*": "C to 2 Ir; C to 1 Ir (×2)"}, "along_the_path": {"before": {"eV_against_the_top_on_the_structures_mesh": -0.25, "parting_Ir1–C2_Å": 2.17, "bonded": "Ir to 3 Ir; C to 1 Ir (×5)"}, "top": {"eV_against_the_top_on_the_structures_mesh": 0.0, "parting_Ir1–C2_Å": 2.89, "bonded": "Ir to 3 Ir; C to 1 Ir (×5)"}, "after": {"eV_against_the_top_on_the_structures_mesh": -0.51, "parting_Ir1–C2_Å": 4.23, "bonded": "Ir to 4 Ir; C to 2 Ir; C to 1 Ir (×4)"}}, "at_the_top": {"bonds_to_the_slab_Å": {"Ir1–Ir(s)": [2.71, 2.82, 2.82], "C2–Ir(s)": [1.92], "C4–Ir(s)": [2.24], "C6–Ir(s)": [2.13], "C9–Ir(s)": [2.03], "C11–Ir(s)": [2.03]}, "own_bonds_Å": {"C2–C4": 1.45, "C4–C6": 1.43, "Ir1–C9": 2.1, "C9–O10": 1.19, "Ir1–C11": 2.01, "C11–O12": 1.19, "Ir1–C13": 1.87, "C13–O14": 1.16}, "bader_charge_e": -0.32, "bader_charges_e": {"Ir1": 0.41, "C2": -0.17, "C4": -0.09, "C6": -0.09, "C9": 0.82, "O10": -1.09, "C11": 0.81, "O12": -1.09, "C13": 0.96, "O14": -1.09}, "work_function_eV": {"clean": 5.53, "with_it": 5.46}, "d_band_centre_of_the_bonded_atoms_when_clean_eV": -2.13, "largest_move_of_a_slab_atom_Å": 0.2, "wavenumbers_cm-1": "83i 32 59 65 73 86 104 111 149 180 229 247 318 334 405 414 415 437 452 477 490 499 523 587 638 731 768 829 941 948 1005 1164 1184 1341 1422 1736 1749 2002 2988 2999 3037 3136", "structure_Å": "Ir1 0.00 0.00 1.20; C2 -2.33 -1.56 1.93; H3 -2.75 -0.94 2.74; C4 -2.16 -2.97 2.17; H5 -2.99 -3.45 2.71; C6 -0.95 -3.73 2.03; H7 -0.92 -4.70 2.52; H8 0.01 -3.22 1.97; C9 1.57 -1.38 1.38; O10 1.90 -1.94 2.37; C11 1.37 1.46 1.41; O12 1.79 2.14 2.29; C13 -0.38 0.11 3.03; O14 -0.59 0.21 4.16; Ir(s) -0.17 -0.56 -1.44; Ir(s) 1.78 1.29 -0.57; Ir(s) -2.40 -1.00 0.10; Ir(s) -1.83 -3.74 0.09; Ir(s) 2.27 -1.44 -0.53"}}, "notes": ["Whatever has over nine atoms other than H is in a wider cell than the rest. Each energy is taken against its own cell's clean slab."], "run_times": ["a search for a fragment's poses with the learned potential PET-MAD (134 atoms): 2,002 s on 16 vCPUs (AMD EPYC).", "a search for a step's saddles with the learned potential PET-MAD, 2 runs (134 atoms): 2,450 to 2,834 s each on 16 vCPUs (AMD EPYC, Intel Xeon).", "rev-vdW-DF2 search for a saddle and its ends in our DFT code, with the learned potential PET-MAD choosing the steps, 2 runs (134 atoms): 3,049 to 6,910 s each on 16 vCPUs (AMD EPYC, Intel Xeon).", "rev-vdW-DF2 relaxation of a slab in our DFT code (120 atoms): 117 s on 16 vCPUs (AMD EPYC).", "rev-vdW-DF2 single point on a slab in our DFT code, with a search for lower electronic states, 3 runs (120 to 134 atoms): 74 to 2,733 s each on 16 vCPUs (AMD EPYC, Intel Xeon).", "r²SCAN+rVV10 single point on a slab in our DFT code, with a search for lower electronic states, 2 runs (120 to 134 atoms): 251 to 294 s each on 16 vCPUs (AMD EPYC).", "optB88-vdW single point on a slab in our DFT code, with a search for lower electronic states, 2 runs (120 to 134 atoms): 106 to 281 s each on 16 vCPUs (AMD EPYC, Intel Xeon).", "RPBE single point on a slab in our DFT code, with a search for lower electronic states, 2 runs (120 to 134 atoms): 75 to 81 s each on 16 vCPUs (AMD EPYC).", "searches for saddles and their ends with a learned potential, and not DFT (134 atoms): 36 s on one shared H100.", "rev-vdW-DF2 force constants of an adsorbate by finite differences in our DFT code, 3 runs (134 atoms): 1,216 to 2,081 s each on 16 vCPUs (AMD EPYC, Intel Xeon)."]}